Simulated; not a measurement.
{"film": "amorphous In–Zn oxide (In:Zn = 1:5)", "defect": "an oxygen vacancy", "method": "Plane-wave PAW DFT in VASP 6.6.1, with the potentials In_d, Ga_d_GW, Zn, O and H, at 450 eV, in a periodic amorphous cell of about 72 metal atoms, made self-consistent at the one k-point (¼, ¼, ¼). Each run begins with a rough one in PBEsol, which in a charged cell gives a BRMIX warning, as it starts from neutral atoms. Every run is a single point at a structure that r²SCAN relaxed in our DFT code, in a cell that a learned potential had quenched. A defect's structure is a minimum from a search about one site. It needn't be the lowest there, nor its charge the stable one. The cell has one defect for about 100 O, and a uniform background cancels any charge. Its O are matched to the perfect film's by the least movement, which also names any vacant site, and a distance from the defect is from the nearest of that site and its H. r²SCAN and LAK are meta-GGAs, and HSE06 is a screened hybrid. A quadrupole coupling, as NMR sees it, is C_Q = eQV_zz/h, where V_zz is the largest principal value in size of the electric field gradient at the nucleus, with the atoms at rest and no spin. η is that tensor's asymmetry, from 0 to 1, and near 1 the sign of C_Q means little. Q is 2.85783 for ²H, −25.58 for ¹⁷O, 772 for ¹¹⁵In, 107 for ⁷¹Ga and 122 for ⁶⁷Zn, in mb (Pyykkö, Mol. Phys. 116, 1328, 2018), the last good to 8%. The cores are frozen, so their polarisation is left out. The atoms described are any H, any hydroxyl's O, the nearest metal to any H on metal and, where electrons are trapped, the nearby metal or pair of metals whose spheres gain most s electrons in r²SCAN. Beside an H, those must also match the metals that hold the electrons in our DFT code. If that leaves no O or no metal, the most changed one is added, which is that within 4 Å whose 1s level the defect moves most, up or down. In, Ga and Zn count as bonded to O within 2.65, 2.35 and 2.5 Å, and to H within 2.45, 2.2 and 2.25, and H to O within 1.3.", "film's_making": "The film is modelled by 6 cubic, periodic and stoichiometric cells of 150 atoms, with no surface and no hydrogen of their own. A learned potential cooled each from a melt, at 30 K/ps from 1,900 to 700 K, at no pressure. Most compositions were cooled more slowly, but those like this one then tend to crystallise. 2 more of this film's cells were dropped for beginning to crystallise. r²SCAN relaxed the cells to zero pressure, though a cube keeps a shear stress of about 1 GPa, and aged them: it put a vacancy (neutral, and +2) or a proton at each O, or a hydride beside each metal atom, relaxed, undid that and relaxed again, and kept any form that was over 0.04 eV lower with no O–O or metal–metal bond. A wider search can still find lower ones. A sputtered or ALD film isn't made so, and its structure may differ.", "known_errors": "Against PySCF's r²SCAN with all electrons in 11 small molecules, the gradients at In, Ga and Zn were on average 10 to 12% too small with the usual potentials, and 2 to 4% with semicore ones, which free the next s and p shells. With either they were about 4% too small at O, and 3% too large at H. In four cells of amorphous InGaZnO₄, semicore potentials raised In's by 10%, Ga's by 9% and Zn's by 4%. No value here is corrected for that. In five defects' cells with the usual potentials, a cutoff of 600 eV or four k-points moved an element's in r²SCAN by under 1% on average. No larger cell was tried, and no second code has repeated a film.", "lab_check": "Against seven measured couplings of Zn, Ga and O in crystalline oxides and hydroxides, r²SCAN's median miss was 20%, which misses our bar of 15%, LAK's 20% and HSE06's 18%. r²SCAN's were 20 to 26% too small at three Ga, 43% at the one Zn, and up to 17% too large at three O. With semicore potentials, which we tried afterwards, its median miss was 18%. We found none at In or H, or in a film.", "series": "Quadrupole couplings: oxygen vacancies in amorphous In–Zn oxide (In:Zn = 1:5)", "cell": {"name": "cell 6, site 103", "atoms_with_no_defect": "In12 Zn60 O78", "side_Å": 12.22, "film's_density_g/cm³": 5.92}, "charge": "0", "metals_about_the_vacant_site_in_the_perfect_film": "InZn3", "atoms_within_4_Å_of_the_defect_or_described_below,_by_their_numbers_in_this_cell,_xyz_in_Å": "the vacant site: 0.00 0.00 0.00; Zn 68: -0.82 1.38 -0.47; Zn 12: -1.01 -1.59 0.31; Zn 56: 0.14 -0.56 -1.91; O 120: -1.57 0.63 1.54; In 11: 0.22 0.76 2.44; O 91: 0.17 -2.39 1.63; O 110: 1.45 -2.07 -1.66; Zn 20: 2.42 1.51 -1.08; O 136: 0.90 2.44 -1.60; O 141: 2.19 0.09 2.27; O 102: -2.70 1.23 -1.12; Zn 13: 1.56 -2.76 0.18; O 139: -0.96 3.15 0.37; O 115: -1.63 -1.23 -2.66; Zn 45: -3.03 -0.68 -1.32; O 83: -2.95 -1.57 0.45; Zn 71: 3.41 -0.48 0.84; O 135: 3.50 0.02 -1.06; Zn 14: 1.53 -1.80 2.91; Zn 23: -3.02 -0.61 2.14; O 121: 0.56 0.21 -3.71; Zn 62: -2.08 2.66 1.87; O 109: -1.56 -3.57 -0.42; O 114: 0.66 2.72 2.84", "about_this_form": ["In r²SCAN this form's highest filled level lies over the conduction edge or within 0.3 eV of it, so in a larger cell the band may take its electrons."], "nuclei": [{"nucleus": "¹⁷O of atom 120", "is": "the most changed O within 4 Å", "neighbours_(and_how_many_O_each_metal_has)": "In at 2.01 Å (4 O), Zn at 2.01 Å (4 O), Zn at 2.12 Å (4 O), Zn at 2.27 Å (4 O)", "from_the_defect_Å": 2.29, "in_the_perfect_film": "Zn at 1.91 Å (4 O), Zn at 1.93 Å (4 O), In at 2.02 Å (5 O)", "moved_from_there_Å": 0.82, "in_the_perfect_film_in_r²SCAN": {"C_Q_MHz": 4.55, "η": 0.12}, "C_Q_MHz": {"r²SCAN": -2.86, "LAK": -2.69, "HSE06": -3.16}, "η": {"r²SCAN": 0.56, "LAK": 0.61, "HSE06": 0.6}}, {"nucleus": "⁶⁷Zn of atom 56", "is": "a metal with a share of the trapped electrons", "neighbours": "O at 2.01, 2.01 and 2.04 Å; nearest metal Zn at 2.60 Å", "from_the_defect_Å": 1.99, "in_the_perfect_film": "O at 1.96, 1.97, 2.01 and 2.04 Å; nearest metal Zn at 2.95 Å", "moved_from_there_Å": 0.17, "s_electrons_gained_in_r²SCAN": 0.07, "in_the_perfect_film_in_r²SCAN": {"C_Q_MHz": 14.7, "η": 0.9}, "C_Q_MHz": {"r²SCAN": 11.8, "LAK": 12.5, "HSE06": 12.6}, "η": {"r²SCAN": 0.38, "LAK": 0.33, "HSE06": 0.35}}], "other_atoms_within_4_Å": {"columns": "the atom (and its neighbours), its distance from the defect in Å, C_Q in MHz in the perfect film in r²SCAN, the same here in r²SCAN, LAK and HSE06, and η here in r²SCAN", "rows": ["Zn 68 (4 O) 1.67 21.9 19.5 20.5 20.6 0.77", "Zn 12 (3 O, was 4 O) 1.90 30.8 -25.0 -25.0 -25.5 0.53", "In 11 (4 O, was 5 O) 2.57 -284 320 316 338 0.61", "O 91 (Zn4) 2.90 2.48 2.92 2.76 2.96 0.45", "O 110 (Zn4) 3.02 2.72 2.77 2.67 2.84 0.39", "Zn 20 (3 O) 3.05 51.4 49.7 50.4 50.8 0.78", "O 136 (InZn3) 3.06 1.24 1.76 1.73 2.02 0.78", "O 141 (InZn3) 3.16 2.16 2.38 2.27 2.43 0.76", "O 102 (Zn4) 3.17 -2.17 -1.84 -1.84 -1.89 0.91", "Zn 13 (4 O) 3.18 12.4 -10.6 -11.0 -11.2 0.99", "O 139 (InZn3, was In2Zn2) 3.31 -2.14 1.74 1.62 1.83 0.68", "O 115 (Zn4) 3.35 -2.23 -2.36 -2.25 -2.51 0.64", "Zn 45 (4 O) 3.37 -7.8 -7.6 -7.6 -7.7 0.74", "O 83 (Zn4) 3.37 2.39 -2.70 -2.63 -2.72 0.88", "Zn 71 (4 O) 3.54 26.1 23.6 24.1 23.9 0.63", "O 135 (Zn4) 3.66 2.95 2.75 2.67 2.82 0.95", "Zn 14 (5 O) 3.75 -15.7 -21.0 -21.5 -21.9 0.37", "Zn 23 (4 O) 3.76 -8.2 14.7 14.8 14.9 0.70", "O 121 (InZn3) 3.76 -1.59 -1.16 -1.08 -1.18 0.85", "Zn 62 (4 O) 3.86 36.1 -36.3 -36.6 -38.1 0.66", "O 109 (InZn3) 3.92 -2.44 -2.18 -2.01 -2.38 0.33", "O 114 (In2Zn2) 3.99 -2.45 -2.62 -2.44 -2.83 0.52"]}, "run_times": ["r²SCAN ground state, with core levels and field gradients, in VASP, 2 runs (149 to 150 atoms): 405 to 516 s each on 16 vCPUs (AMD EPYC).", "LAK ground state, with core levels and field gradients, in VASP (149 atoms): 316 s on 16 vCPUs (AMD EPYC).", "HSE06 ground state, with core levels and field gradients, in VASP (149 atoms): 2,821 s on 16 vCPUs (Intel Xeon)."]}